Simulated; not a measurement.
{"formula": "Cs3Y(PO4)2", "space_group": "P2_1", "property": "point defect", "of": {"defect": "V on Y's site", "site": ["Y", "2a", 0.1587, 0.1453, 0.6628]}, "method": {"name": "HSE06 supercell at one k-point, with the atoms held where r²SCAN left them after a search in PBEsol, and corrected for its size", "program": "VASP 6.6.1, with our DFT code for the band gap and the permittivities, and pydefect 0.10.1 for the correction", "known_error": "Twelve levels of V to Ni in five semiconductors, none an oxide or halide, lay 0.2 eV too near the valence band on average and up to 0.75."}, "notes": ["VASP then ran HSE06 on five of the defect's structures and on the perfect cell, with the atoms held. Those are the states that were stable in r²SCAN or might become so, with any other spin that lay lowest in PBEsol but that neither of the two could hold, and the hybrid hasn't tested any other charge. The valence-band top is the perfect cell's highest level, moved by r²SCAN's step from its k-point to the true top, and the gap of 6.3 eV is HSE06's by our DFT code.", "Where V has a partly filled d or f shell, its levels are less sure, since its structures and spins come from semilocal functionals, and a hybrid too can misplace such a shell.", "Only the nearest neighbours are listed, so longer bonds may be left out.", "The remaining notes are on the crystal's structure and ground state.", "The gap in r²SCAN is typically 20 to 30% too narrow, by our tests."], "caution": "Some of these results are doubtful; see the notes after them.", "structure": {"cell": {"a": 10.253, "b": 10.378, "c": 10.591, "beta": 107.64}, "sites": [["Cs", "2a", 0.0099, 0, 0.2952], ["Cs", "2a", 0.0315, 0.35, 0.1659], ["Cs", "2a", 0.2728, 0.0624, 0.0662], ["Cs", "2a", 0.2811, 0.4776, 0.5184], ["Cs", "2a", 0.332, 0.5965, 0.9572], ["Cs", "2a", 0.4768, 0.8974, 0.7207], ["Y", "2a", 0.1587, 0.1453, 0.6628], ["Y", "2a", 0.3428, 0.79, 0.3361], ["P", "2a", 0.0978, 0.6704, 0.1491], ["P", "2a", 0.1334, 0.7984, 0.5762], ["P", "2a", 0.3627, 0.1351, 0.4261], ["P", "2a", 0.3991, 0.2735, 0.8464], ["O", "2a", 0.0119, 0.2486, 0.4992], ["O", "2a", 0.0228, 0.1529, 0.7928], ["O", "2a", 0.0565, 0.616, 0.0089], ["O", "2a", 0.1149, 0.9369, 0.6248], ["O", "2a", 0.1422, 0.8146, 0.1547], ["O", "2a", 0.201, 0.7119, 0.6939], ["O", "2a", 0.2185, 0.8039, 0.4783], ["O", "2a", 0.2282, 0.6024, 0.2411], ["O", "2a", 0.2672, 0.3391, 0.7559], ["O", "2a", 0.2795, 0.1238, 0.5238], ["O", "2a", 0.2908, 0.2207, 0.3088], ["O", "2a", 0.3634, 0.1266, 0.8314], ["O", "2a", 0.3854, 0.9982, 0.3764], ["O", "2a", 0.434, 0.3152, 0.9904], ["O", "2a", 0.4785, 0.8002, 0.2072], ["O", "2a", 0.4942, 0.6908, 0.4988]], "relaxed_in": "r²SCAN", "starting_structure": "a measured one from the Crystallography Open Database"}, "values": {"host_band_gap_eV": 6.26, "stable_charges": [2, 1, 0, -1], "transition_levels": [{"charges": "+2/+1", "above_valence_band_eV": 0.73, "below_conduction_band_eV": 5.52}, {"charges": "+1/0", "above_valence_band_eV": 2.05, "below_conduction_band_eV": 4.2}, {"charges": "0/-1", "above_valence_band_eV": 4.06, "below_conduction_band_eV": 2.2}]}, "ground_state": {"method": "r²SCAN", "program": "our DFT code", "energy_above_hull_meV_per_atom": 0, "magnetic_order": "none"}, "notes_on_the_results": {"notes": ["Charges from +2 to −2 were calculated, in a supercell of 56 atoms whose images lie 10.3 Å apart. There, at one mean-value k-point, away from Γ, VASP relaxed 28 defect structures with PBEsol, and then, with r²SCAN, the best at each charge that the defect held. A relaxation stops, often at its first step in the second functional, once it is predicted to gain under 4 meV more in the first or 8 meV in the second, and that gain is counted. One that runs out of steps may have up to 50 meV left. The size correction (after Kumagai and Oba) uses a static permittivity of 7.4 to 8.8 by axis. Of two sites it is on the one that is lowest at a charge of +2, by 0.11 eV in PBEsol. Its other charges were started only there, and on another site its levels may differ.", "As the Fermi level rises through the gap, the defect's charge goes from +2 to +1, then 0, then −1. (+2/+1) lies 0.73 eV above the valence-band top and 5.52 eV below the conduction-band bottom. (+1/0) lies 2.05 eV above the valence-band top and 4.20 eV below the conduction-band bottom. (0/−1) lies 4.06 eV above the valence-band top and 2.20 eV below the conduction-band bottom.", "Counting from the valence-band top, the study from r²SCAN's energies, in the same gap, has (+2/+1) at 1.45 eV; (+1/0) at 2.55 eV; (0/−1) at 4.20 eV.", "At a charge of +2, it has 6 O at 1.83 to 2.00 Å, where Y had 6 O at 2.20 to 2.37 Å. At a charge of +1, with one unpaired electron and 91% of the atoms' spin on one V, it has 6 O at 1.85 to 2.11 Å, where Y had 6 O at 2.20 to 2.37 Å. At a charge of 0, with two unpaired electrons and 98% of the atoms' spin on one V, it has 6 O at 2.00 to 2.16 Å, where Y had 6 O at 2.20 to 2.37 Å. At a charge of −1, with three unpaired electrons and 99% of the atoms' spin on one V, it has 6 O at 2.14 to 2.27 Å, where Y had 6 O at 2.20 to 2.37 Å.", "HSE06 often makes so wide a gap too narrow, by a few tenths of an eV or, in the widest, by over 2 eV, so levels may lie further from one edge or both than is given, and one just inside the true gap may be missed."]}, "run_times": {"this_property": ["Our DFT code, r²SCAN single point (56 atoms, 12 k-points): 16 s on 16 vCPUs (AMD EPYC).", "Our DFT code, HSE06 single point with band energies (56 atoms, 6 k-points, bands at 1 k-point): 6.7 min on 32 vCPUs (Intel Xeon).", "Our DFT code, r²SCAN single point with band energies (56 atoms, 3×3×3 k-mesh, bands at 4 k-points): 20 s on 16 vCPUs (AMD EPYC).", "Our DFT code, r²SCAN DFPT Γ-point phonons, permittivity and Born charges with their ground state (56 atoms, 12 k-points, further k-points of its own for the field's response): 5.5 min on 16 vCPUs (AMD EPYC).", "pydefect, finite-size charge corrections, 30 runs: 2 to 3 s each on 4 vCPUs, summing to 72 s.", "Its runs, timed or not, include those on the perfect crystal, and the semilocal search for the defect's structures."]}}